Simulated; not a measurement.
{"formula": "K2AgSrCl5", "space_group": "Cmc2_1", "property": "Bader charges", "method": {"name": "r²SCAN+rVV10, with Bader's analysis of the density", "program": "our DFT code", "known_error": "In our tests on over 100 crystals, our DFT code's and VASP's mean charges of an element differed by 0.01 e in the median, and by about 0.3 e at most, in perchlorates, where our DFT code's match a calculation with all the electrons."}, "notes": ["Sites are numbered by element in the order of the structure's list, and are given only where an element's atoms differ by 0.05 e or more.", "A Bader charge is not an oxidation state: in a salt it's usually smaller, and in an alloy it also counts how the atoms share the space.", "Our own script averages the atoms' charges, and gives any maximum of the density on a bond between two like atoms of a non-metal or metalloid to those atoms.", "The remaining notes are on the crystal's structure and ground state.", "r²SCAN+rVV10 puts Cu's and Ag's filled d levels too high, so such a compound's gap is typically 1 to 2 eV too narrow, and can close."], "structure": {"cell": {"a": 4.28, "b": 17.983, "c": 12.87}, "sites": [["K", "4a", 0, 0.1083, 0], ["K", "4a", 0, 0.1236, 0.3797], ["Ag", "4a", 0, 0.4805, 0.2235], ["Sr", "4a", 0, 0.206, 0.6781], ["Cl", "4a", 0, 0.0509, 0.6268], ["Cl", "4a", 0, 0.2869, 0.0271], ["Cl", "4a", 0, 0.305, 0.3272], ["Cl", "4a", 0, 0.3643, 0.6857], ["Cl", "4a", 0, 0.499, 0.9148]], "relaxed_in": "r²SCAN+rVV10", "starting_structure": "a calculated one from the Alexandria database"}, "values": {"mean_charges_e": {"K": 0.86, "Ag": 0.54, "Sr": 1.61, "Cl": -0.78}, "charges_of_unlike_sites_e": {"Cl1": -0.69, "Cl2": -0.83, "Cl3": -0.83, "Cl4": -0.81, "Cl5": -0.74}, "mean_basin_volumes_Å3": {"K": 21.1, "Ag": 22.5, "Sr": 18.5, "Cl": 32.9}}, "ground_state": {"method": "r²SCAN+rVV10", "program": "our DFT code", "energy_above_hull_meV_per_atom": 27, "magnetic_order": "none"}, "run_times": {"this_property": ["Our DFT code, r²SCAN+rVV10 single point with Bader charges (18 atoms, 96 k-points): 34 s on 16 vCPUs (Intel Xeon)."]}}